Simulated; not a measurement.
{"formula": "Ti2Ir3In", "space_group": "P4/mmm", "property": "orbital make-up of the electronic states", "method": {"name": "r²SCAN, with Löwdin's projections of the states", "program": "our DFT code", "known_error": "In our tests on 61 crystals, our DFT code and VASP agreed within 0.05 eV on a centre and 1 point on a share nine times in ten, but another choice of orbitals often changes a share by 10 to 60% of itself, and typically moves a centre by 0.1 eV, or by 0.3 for an early metal's d and 0.7 for a metal's p."}, "notes": ["Our DFT code projects the states on free atoms' orbitals, made orthogonal by Löwdin's method, and our own script averages over energy, so counts and shares are approximate.", "A shell's centre is the mean energy of the middle 80% of its filled states, over all its element's atoms, and its marks are the means around their 10% and 90% points. Its count includes its share of the bonds, so a formally empty shell has one too.", "Energies are from the Fermi level, and states are counted down to −12 eV, or −17 for Ti 3d, In 5s and In 5p. A shell may have gaps between its marks, so its centre is a mean and needn't be a level. Weight in a distant band can pull a mark far out, and the centre too.", "Densities of states are of both spins, and are converged to about 5%, except beside narrow peaks and in dips. Those at the Fermi level are averaged over about 0.1 eV, so beside a steep edge they take in its tail.", "The rest of the states lies in shells that aren't named, such as most elements' outer s, or in no orbital, as between the atoms. Most metals' empty p shells aren't projected on, so their neighbours' counts and shares take in part of that weight.", "These states are calculated without spin–orbit coupling, which would split In 5p and Ir 5d."], "values": {"filled_shells": {"Ti 3d": {"electrons_per_atom": 2.8, "centre_eV": -3.16, "lower_mark_eV": -5.4, "upper_mark_eV": -0.6}, "Ir 5d": {"electrons_per_atom": 8.0, "centre_eV": -3.45, "lower_mark_eV": -5.3, "upper_mark_eV": -1.6}, "In 5s": {"electrons_per_atom": 1.0, "centre_eV": -7.2, "lower_mark_eV": -10.3, "upper_mark_eV": -2.8}, "In 5p": {"electrons_per_atom": 2.3, "centre_eV": -4.68, "lower_mark_eV": -8.6, "upper_mark_eV": -1.3}}, "states_at_the_fermi_level_per_eV_per_atom": 0.51, "mean_states_per_eV_per_atom_in_ranges_from_the_fermi_level": {"−1.5 to 0 eV": 0.43, "−0.3 to 0 eV": 0.39, "0 to 0.3 eV": 0.57, "0 to 1.5 eV": 0.93}, "shares_at_the_fermi_level_percent": {"Ti 3d": 58, "Ir 5d": 28, "In 5p": 3, "In 5s": 1, "the rest": 10}, "states_at_the_fermi_level_per_eV_per_atom_of_its_element": {"Ti 3d": 0.88, "Ir 5d": 0.29, "In 5s": 0.042, "In 5p": 0.086}}, "structure": {"cell": {"a": 2.967, "c": 10.614}, "sites": [["Ti", "2g", 0, 0, 0.1631], ["Ir", "1c", 0.5, 0.5, 0], ["Ir", "2h", 0.5, 0.5, 0.3118], ["In", "1b", 0, 0, 0.5]], "relaxed_in": "r²SCAN", "starting_structure": "a calculated one from the Alexandria database"}, "ground_state": {"method": "r²SCAN", "program": "our DFT code", "energy_above_hull_meV_per_atom": 46, "magnetic_order": "none"}, "notes_on_the_results": {"notes": ["Within 1.5 eV of the Fermi level the density of states, per eV and atom and averaged over about 0.1 eV, is highest (1.28) at +0.70 eV. Within 1.5 eV of the Fermi level it is lowest (0.33) at −0.70 eV."]}, "run_times": {"this_property": ["Our DFT code, r²SCAN single point with density of states (6 atoms, 576 k-points, 3,388-point k-mesh for the density of states): 30 s on 4 vCPUs (AMD EPYC)."]}}